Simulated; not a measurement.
{"formula": "Sr3SiO5", "space_group": "P4/ncc", "property": "Seebeck coefficient against doping and temperature", "of": {"carriers": "holes"}, "method": {"name": "Boltzmann equation at a constant relaxation time, on r²SCAN's bands with spin–orbit coupling", "program": "The DFT code and BoltzTraP2 26.3.1", "known_error": "In our only tests with gaps over 1 eV in r²SCAN, on three oxides and TiCoSb, whose gaps reach 2.2 eV, it fell short of all 14 measured coefficients, typically by a third. Our checks add no k-points between the lines that a note describes, so a value can occasionally be off by several times what they show, above all where many bands cross near an edge, as in a supercell."}, "notes": ["Each mass is that of one parabolic band with as many holes and the same conductivity or Seebeck coefficient.", "The values without an axis are for grains of all orientations side by side.", "While one sign of carrier conducts, the coefficient depends on how the relaxation time changes with energy, and not on its length. The second set of values has scattering in proportion to the density of states, which in doped crystals missed measurements by more, nearly always falling short, and sometimes had the wrong sign.", "Doping only moves the Fermi level in the static crystal's bands, which is crude at 10²¹ per cm³. Phonon drag and polarons are left out, and whether the crystal can be so doped or so heated isn't calculated.", "The remaining notes are on the crystal's structure and ground state.", "The gap in r²SCAN is typically 20 to 30% too narrow, by our tests."], "caution": "Some of these results are doubtful; see the notes after them.", "structure": {"origin_choice": 2, "cell": {"a": 6.954, "c": 10.789}, "sites": [["Sr", "4c", 0.25, 0.25, 0.0088], ["Sr", "8f", 0.0615, 0.9385, 0.25], ["Si", "4b", 0.75, 0.25, 0], ["O", "4c", 0.25, 0.25, 0.2797], ["O", "16g", 0.0911, 0.6519, 0.4079]], "relaxed_in": "r²SCAN", "starting_structure": "a measured one from the Crystallography Open Database"}, "values": {"net_doping_per_cm3": [1e+18, 1e+19, 1e+20, 1e+21], "seebeck_coefficient_microvolt_per_K": {"300 K": [781, 583, 386, 193], "600 K": [841, 642, 444, 246], "900 K": [868, 669, 471, 272]}, "seebeck_coefficient_with_scattering_by_density_of_states_microvolt_per_K": {"300 K": [731, 533, 338, 169], "600 K": [833, 635, 437, 245], "900 K": [875, 677, 478, 282]}, "seebeck_coefficient_by_axis_microvolt_per_K": {"a": {"300 K": [780, 581, 384, 189], "600 K": [832, 633, 435, 236], "900 K": [856, 658, 460, 260]}, "c": {"300 K": [807, 609, 414, 247], "600 K": [921, 722, 524, 326], "900 K": [933, 735, 536, 335]}}, "conductivity_over_relaxation_time_1e18_per_ohm_m_s": {"300 K": [0.013, 0.13, 1.3, 13], "600 K": [0.011, 0.11, 1.1, 11], "900 K": [0.01, 0.1, 1.0, 10]}, "conductivity_over_relaxation_time_by_axis_1e18_per_ohm_m_s": {"a": {"300 K": [0.019, 0.19, 1.9, 18], "600 K": [0.015, 0.15, 1.5, 15], "900 K": [0.013, 0.13, 1.3, 13]}, "c": {"300 K": [0.0025, 0.025, 0.24, 2.3], "600 K": [0.0035, 0.035, 0.35, 3.7], "900 K": [0.0045, 0.045, 0.45, 4.7]}}, "fermi_level_below_the_valence_band_top_eV": {"300 K": [-0.17, -0.11, -0.05, 0.02], "600 K": [-0.39, -0.27, -0.15, -0.03], "900 K": [-0.63, -0.45, -0.27, -0.09]}, "conductivity_mass_in_electron_masses": {"300 K": [2.1, 2.1, 2.1, 2.2], "600 K": [2.5, 2.5, 2.5, 2.5], "900 K": [2.8, 2.8, 2.8, 2.8]}, "seebeck_mass_in_electron_masses": {"300 K": [9.3, 9.3, 9.3, 9.0], "600 K": [7.4, 7.4, 7.3, 7.1], "900 K": [6.0, 6.0, 6.0, 5.8]}, "highest_power_factor_over_relaxation_time_1e10_W_per_m_K2_s": {"300 K": 47, "600 K": 67, "900 K": 74}, "doping_at_that_power_factor_per_cm3": {"300 K": 1e+21, "600 K": 1e+21, "900 K": 1e+21}, "seebeck_coefficient_at_that_power_factor_microvolt_per_K": {"300 K": 193, "600 K": 246, "900 K": 272}, "gap_of_these_bands_eV": 4.65}, "ground_state": {"method": "r²SCAN", "program": "dft", "energy_above_hull_meV_per_atom": 6, "magnetic_order": "none"}, "notes_on_the_results": {"notes": ["The bands have a gap of 4.65 eV, against a gap of 4.65 eV without spin–orbit coupling.", "Within 0.3 eV of their top, the valence bands have maxima at M (one valley, shared by 2 bands), at Γ (one valley, shared by 2 bands, 0.02 eV lower), at Z (one valley, shared by 2 bands, 0.04 eV lower), at A (one valley, shared by 2 bands, 0.06 eV lower) and further off at other points. Valleys with a barrier of under 15 meV between them count as one. Where two bands cross, the interpolation can make the crossing look like a valley.", "The sums count the calculated bands' states within 1.2 eV of the band edges, with BoltzTraP2's limit on the Fermi function's argument (fd._FD_XMAX) set to 60. For the second set, our script finds the mean squared velocity at each energy in bins of 0.005 meV, on up to eight randomly shifted k-meshes.", "BoltzTraP2 interpolated the bands from 531 k-points that symmetry leaves distinct, and misses further points near the edges by about 2 meV. The crystal's lattice planes lie up to 10.8 Å apart, so each k-point near a band edge was put on a line of 16 across the zone, at right angles to those planes. As a check, the sums were repeated with lines of half as many, and with a Fourier series that is smoother from one line to the next, each time with other random shifts. That changes the given tables of Seebeck coefficients and conductivities by 2% or less, with a coefficient's size taken as at least 86 μV/K and at most 500.", "The highest power factor is sought among the dopings of 10¹⁷ to 10²¹ per cm³ that give the coefficient the carriers' own sign, and leave the Fermi level within 0.5 eV of the gap. At 300, 600 and 900 K it is still rising at one of those limits.", "The remaining notes are on the crystal's structure and ground state.", "Learned potentials relaxed some other structures of this formula and put them higher, and DFT didn't calculate them, so one may still be lower."]}, "run_times": {"this_property": ["r²SCAN+SOC single point with band energies, 6 runs (36 atoms, 36 k-points): from 43 s (bands at 16 k-points) to 5.8 min (bands at 124 k-points) on 16 vCPUs, summing to 21 min.", "BoltzTraP2, band interpolation and Boltzmann transport, 3 runs (36 atoms, 22 bands): from 20 s (278 irreducible k-points) to 27 s (531 irreducible k-points) on 4 vCPUs (AMD EPYC), summing to 72 s.", "BoltzTraP2, band interpolation and search for valleys (36 atoms, 22 bands, 164 irreducible k-points): 2 s on 4 vCPUs (Intel Xeon).", "Together these used 5.7 vCPU-hours."]}}